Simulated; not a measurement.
{"formula": "CeSbTe", "space_group": "Pnma", "property": "electric field gradients and quadrupole couplings", "method": {"name": "r²SCAN+rVV10", "program": "dft", "known_error": "In our tests on 74 crystals, none a known magnet or with a U, 83 quadrupole couplings lay typically 10% from the measured ones, but small ones can be far off, and in four salts with nearly degenerate d orbitals Fe's Mössbauer splittings were mostly 1.6 to 3 times too large."}, "notes": ["The gradients are for atoms at rest. Vzz is the tensor's principal value of largest size. A coupling is the size of eQVzz/h, for the isotope's tabulated quadrupole moment Q (Stone, IAEA, INDC(NDS)-0833, 2021).", "Spin–orbit coupling is left out, which can move the gradients at and beside Ce, Sb and Te. In our tests it moved some heavy elements' by next to nothing, and Bi's in Bi₂Se₃ by over half.", "The gradients are those of the magnetic state, whose order, uneven filling of the orbitals or slight distortion can give a site a gradient or an asymmetry that the structure's symmetry forbids. Where it makes a site's atoms differ, the largest is given. An NQR line leaves out the hyperfine field of that order, which would split it.", "The remaining notes are on the crystal's structure and ground state.", "r²SCAN leaves the 4f electron of trivalent Ce at the Fermi level, which can make an insulator a metal. A partly filled 4f shell has several states in r²SCAN, and a calculation can end in one that is up to 0.1 eV per atom above the lowest.", "r²SCAN+rVV10 can give a metal moments that are too large, or that the real one lacks, and can choose the wrong order."], "caution": "Some of these results are doubtful; see the notes after them.", "values": {"sites": {"Ce": {"Vzz_1e21_V_per_m2": null}, "Sb": {"Vzz_1e21_V_per_m2": -42.9, "asymmetry": 0.01, "Vzz_axis": "along a", "isotope": "121Sb", "quadrupole_coupling_size_MHz": 563, "highest_NQR_line_MHz": 169}, "Te": {"Vzz_1e21_V_per_m2": -3.54, "asymmetry": 0.15}}}, "structure": {"cell": {"a": 18.861, "b": 4.367, "c": 4.367}, "sites": [["Ce", "4c", 0.1382, 0.25, 0.246], ["Sb", "4c", 0, 0.25, 0.7423], ["Te", "4c", 0.3142, 0.25, 0.2471]], "relaxed_in": "r²SCAN+rVV10", "starting_structure": "a measured one from the Crystallography Open Database"}, "ground_state": {"method": "r²SCAN+rVV10", "program": "dft", "energy_above_hull_meV_per_atom": 0, "magnetic_order": "ferromagnetic", "kind_of_order_is_decided_in_this_method": false}, "notes_on_the_results": {"notes": ["In 10²¹ V/m², Vzz comes out as +1.17 (asymmetry 0.42) at Ce. That isn't given as a value, since the f shell may be partly filled, and this calculation can't be relied on for which of its orbitals are filled.", "Among the atoms of Sb, Vzz lies along 2 different directions.", "By Löwdin's projections, Sb's p orbital along the axis of Vzz holds 1.40 electrons, and the two across it 0.99 each on average. These counts move charge from anions to cations, so they compare only between sites with like neighbours, and to about 0.03 electron. In our tests such counts followed large changes of a gradient, but not always those of about 10%.", "At Te, a coarser mesh of k-points may change the gradient by up to a quarter, or by 0.04 × 10²¹ V/m² where it is small.", "The remaining notes are on the crystal's structure and ground state.", "The magnetic order is undecided, since the lowest states are too close to rank with confidence.", "A distortion to a lower symmetry shifts atoms by up to 0.03 Å, which is averaged out in the structure that is given."]}, "run_times": {"this_property": ["r²SCAN+rVV10 single point with electric field gradients, with its SCF unconverged, 4 runs (24 atoms, spin-polarised): from 9.6 min (120 k-points) to 36 min (256 k-points) on 16 vCPUs (AMD EPYC), summing to 85 min.", "r²SCAN+rVV10 single point with electric field gradients, 2 runs (24 atoms, spin-polarised): 26 min (120 k-points) and 46 min (256 k-points) on 32 vCPUs.", "r²SCAN+rVV10 single point, with its SCF unconverged (24 atoms, 120 k-points, spin-polarised): 10 min on 16 vCPUs (AMD EPYC).", "r²SCAN+rVV10 single point (24 atoms, 120 k-points, spin-polarised): 29 min on 32 vCPUs (AMD EPYC).", "Together these used 79 vCPU-hours."]}}